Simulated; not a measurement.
{"formula": "Ce2MgGe2", "space_group": "P4/mbm", "property": "a calculation that gave no result", "of": {"calculation": "a metal's optical spectrum", "settings": {"wavelength": 633, "thickness": 10, "windows": true}}, "method": {"name": "a metal's optical spectrum, for the crystal as relaxed in r²SCAN", "program": "dft"}, "notes": ["The remaining notes are on the crystal's structure and ground state.", "r²SCAN leaves the 4f electron of trivalent Ce at the Fermi level, which can make an insulator a metal. A partly filled 4f shell has several states in r²SCAN, and a calculation can end in one that is up to 0.1 eV per atom above the lowest.", "r²SCAN can give a metal moments that are too large, or that the real one lacks, and can choose the wrong order."], "caution": "The crystal's structure or ground state is in some doubt; see the notes after the results.", "structure": {"cell": {"a": 7.493, "c": 4.439}, "sites": [["Ce", "4g", 0.1783, 0.6783, 0], ["Mg", "2b", 0, 0, 0.5], ["Ge", "4h", 0.3801, 0.8801, 0.5]], "relaxed_in": "r²SCAN", "starting_structure": "a measured one from the Crystallography Open Database"}, "ground_state": {"method": "r²SCAN", "program": "dft", "energy_above_hull_meV_per_atom": 0, "magnetic_order": "antiferromagnetic", "kind_of_order_is_decided_in_this_method": false}, "notes_on_the_results": {"notes": ["It was stopped before it finished.", "The remaining notes are on the crystal's structure and ground state.", "The magnetic order is undecided, since the states that were compared may fill their orbitals differently."]}, "run_times": {"this_calculation": ["r²SCAN single point with independent-particle optics, with its SCF unconverged, 2 runs (40 atoms, 100 k-points, 466 empty bands, spin-polarised): 35 to 54 min each on 32 vCPUs (AMD EPYC).", "r²SCAN single point with independent-particle optics, out of memory (40 atoms, 100 k-points, 466 empty bands, spin-polarised): 5 s on 32 vCPUs (AMD EPYC).", "Together these used 47 vCPU-hours."]}}